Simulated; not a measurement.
{"material": "amorphous Hf₀.₉Ga₀.₁O₁.₄₂N₀.₃₅ on 4H-SiC", "family": "amorphous insulators on GaN and silicon carbide", "design": {"channel": "4H-SiC", "host": "Hf", "guest": "Ga", "share": 0.1, "nitrogen": 0.2}, "what": "one periodic stack of amorphous Hf₀.₉Ga₀.₁O₁.₄₂N₀.₃₅ and 4H-SiC(0001), with two interfaces", "formula": "Ga4Hf35C120H24N16O64Si120", "method": "Quenched from the melt with the learned potential PET-MAD, and partly relaxed in r²SCAN with the channel's inner planes held. The barriers use this stack's line-up, HSE06 edges for the channel, and dielectric-dependent PBE0 edges for the vibrating glass. The channel is two mirrored halves, whose backs are capped with hydrogen and face each other across a gap.", "check_against_measurements": {"summary": "Barriers for holes were compared with 18 photoemission values from three groups, mostly of simple oxides on GaN. A change of insulator within one group's values was 0.63 eV off, against 1.03 eV for predicting no change, but among the metal oxides alone it was hardly better than predicting no change. Barriers for electrons failed the same check (1.6 eV off, no better than no change), and oxynitrides, the interface's own dipole and the other properties are unchecked.", "properties": {"barrier for holes": {"bar": "missed, with an error in a change of 0.63 eV, where 0.5 was allowed and predicting no change gives 1.03", "least_change_taken_as_resolved": "0.65 eV"}}, "failed": {"barrier for electrons": "an error in a change of 1.63 eV, against a bar of 0.50 and 1.60 for predicting no change"}}, "known_limit": "Against 12 measured cases on GaN and SiC, ten of this method's conduction edges were within about 0.8 eV, as often high as low. MgO's was about 3 eV too low, and that of an oxide of Al and Ti 1.5 eV too high. So a change in the barrier for electrons between insulators was no better than predicting none.", "caveats": ["By our own rule, a cell is partly crystallised if its cations' strongest Bragg peak is over half a perfect crystal's. Glassy ones have 0.15 to 0.4 of it, and some lie between.", "The hybrid's gaps of these glasses can miss those of real films by about 2 eV either way. Silica's is 9.9 eV against a measured 8.9 (Afanas'ev and Stesmans, 2000), and MgO's barriers on GaN are 2.3 eV for holes and 0.1 for electrons, against a measured 1.2 and 2.8 (Supardan and colleagues, 2019)."], "against_photoemission": "This very pair wasn't compared. In the check's HfO₂ on 4H-SiC, the insulator's conduction edge over the channel's valence edge is 0.23 eV above one group's measured value, and the barrier for holes is 0.57 eV above one group's measured value. Nitrogen moves the valence edge, and this design may miss by another amount.", "quench_ps": 13.8, "partly_crystallised": false, "strongest_bragg_peak_of_the_cations": 0.407, "barriers_ev": {"electrons": 0.5, "holes": 1.111}, "r2scan_gap_at_one_k_point_ev": 2.967, "largest_force_left_ev_angstrom": 0.087, "structure_from_learned_potential": {"lattice_angstrom": [[9.228, 5.328, 0.0], [-9.228, 5.328, 0.0], [0.0, 0.0, 44.833]], "sites_fractional": [["Si", 1.0, 0.5064, 0.6131], ["Si", 0.1654, 0.8398, 0.6114], ["Si", 0.9946, 0.0029, 0.6103], ["Si", 0.1643, 0.3438, 0.6105], ["Si", 0.3299, 0.674, 0.6089], ["Si", 0.3313, 0.1727, 0.6126], ["Si", 0.4958, 0.5077, 0.6131], ["Si", 0.6615, 0.8374, 0.6098], ["Si", 0.5, 0.0101, 0.6115], ["Si", 0.6669, 0.3428, 0.6129], ["Si", 0.8312, 0.6731, 0.6108], ["Si", 0.8289, 0.169, 0.6113], ["C", 0.1618, 0.6711, 0.5971], ["C", 0.3324, 0.0068, 0.5976], ["C", 0.1641, 0.1724, 0.5982], ["C", 0.3314, 0.5057, 0.5967], ["C", 0.4979, 0.8416, 0.5966], ["C", 0.4981, 0.3397, 0.5987], ["C", 0.663, 0.6704, 0.5973], ["C", 0.8299, 0.0036, 0.5968], ["C", 0.6664, 0.1746, 0.5976], ["C", 0.8338, 0.5058, 0.598], ["C", 0.9987, 0.8391, 0.5972], ["C", 0.9958, 0.338, 0.598], ["Si", 0.1651, 0.6671, 0.5551], ["Si", 0.3335, 0.0014, 0.5554], ["Si", 0.1666, 0.1676, 0.5554], ["Si", 0.3333, 0.5005, 0.5549], ["Si", 0.4997, 0.8351, 0.5547], ["Si", 0.4998, 0.3344, 0.5559], ["Si", 0.6656, 0.6666, 0.5552], ["Si", 0.8328, 0.0006, 0.5548], ["Si", 0.6665, 0.1683, 0.5554], ["Si", 0.8335, 0.5006, 0.5556], ["Si", 0.9999, 0.8342, 0.555], ["Si", 0.999, 0.3344, 0.5553], ["C", 0.1667, 0.5, 0.5412], ["C", 0.3333, 0.8333, 0.5412], ["C", 0.1667, 1.0, 0.5412], ["C", 0.3333, 0.3333, 0.5412], ["C", 0.5, 0.6667, 0.5412], ["C", 0.5, 0.1667, 0.5412], ["C", 0.6667, 0.5, 0.5412], ["C", 0.8333, 0.8333, 0.5412], ["C", 0.6667, 1.0, 0.5412], ["C", 0.8333, 0.3333, 0.5412], ["C", 0.0, 0.6667, 0.5412], ["C", 0.0, 0.1667, 0.5412], ["Si", 0.1667, 0.5, 0.4989], ["Si", 0.3333, 0.8333, 0.4989], ["Si", 0.1667, 1.0, 0.4989], ["Si", 0.3333, 0.3333, 0.4989], ["Si", 0.5, 0.6667, 0.4989], ["Si", 0.5, 0.1667, 0.4989], ["Si", 0.6667, 0.5, 0.4989], ["Si", 0.8333, 0.8333, 0.4989], ["Si", 0.6667, 1.0, 0.4989], ["Si", 0.8333, 0.3333, 0.4989], ["Si", 0.0, 0.6667, 0.4989], ["Si", 0.0, 0.1667, 0.4989], ["C", 0.1667, 0.6667, 0.4849], ["C", 0.3333, 0.0, 0.4849], ["C", 0.1667, 0.1667, 0.4849], ["C", 0.3333, 0.5, 0.4849], ["C", 0.5, 0.8333, 0.4849], ["C", 0.5, 0.3333, 0.4849], ["C", 0.6667, 0.6667, 0.4849], ["C", 0.8333, 0.0, 0.4849], ["C", 0.6667, 0.1667, 0.4849], ["C", 0.8333, 0.5, 0.4849], ["C", 0.0, 0.8333, 0.4849], ["C", 0.0, 0.3333, 0.4849], ["Si", 0.1667, 0.6667, 0.4428], ["Si", 0.3333, 0.0, 0.4428], ["Si", 0.1667, 0.1667, 0.4428], ["Si", 0.3333, 0.5, 0.4428], ["Si", 0.5, 0.8333, 0.4428], ["Si", 0.5, 0.3333, 0.4428], ["Si", 0.6667, 0.6667, 0.4428], ["Si", 0.8333, 0.0, 0.4428], ["Si", 0.6667, 0.1667, 0.4428], ["Si", 0.8333, 0.5, 0.4428], ["Si", 0.0, 0.8333, 0.4428], ["Si", 0.0, 0.3333, 0.4428], ["C", 1.0, 0.5, 0.4289], ["C", 0.1667, 0.8333, 0.4289], ["C", 0.0, 0.0, 0.4289], ["C", 0.1667, 0.3333, 0.4289], ["C", 0.3333, 0.6667, 0.4289], ["C", 0.3333, 0.1667, 0.4289], ["C", 0.5, 0.5, 0.4289], ["C", 0.6667, 0.8333, 0.4289], ["C", 0.5, 1.0, 0.4289], ["C", 0.6667, 0.3333, 0.4289], ["C", 0.8333, 0.6667, 0.4289], ["C", 0.8333, 0.1667, 0.4289], ["Si", 1.0, 0.5, 0.3866], ["Si", 0.1667, 0.8333, 0.3866], ["Si", 0.0, 0.0, 0.3866], ["Si", 0.1667, 0.3333, 0.3866], ["Si", 0.3333, 0.6667, 0.3866], ["Si", 0.3333, 0.1667, 0.3866], ["Si", 0.5, 0.5, 0.3866], ["Si", 0.6667, 0.8333, 0.3866], ["Si", 0.5, 1.0, 0.3866], ["Si", 0.6667, 0.3333, 0.3866], ["Si", 0.8333, 0.6667, 0.3866], ["Si", 0.8333, 0.1667, 0.3866], ["C", 0.1667, 0.6667, 0.3725], ["C", 0.3333, 0.0, 0.3725], ["C", 0.1667, 0.1667, 0.3725], ["C", 0.3333, 0.5, 0.3725], ["C", 0.5, 0.8333, 0.3725], ["C", 0.5, 0.3333, 0.3725], ["C", 0.6667, 0.6667, 0.3725], ["C", 0.8333, 0.0, 0.3725], ["C", 0.6667, 0.1667, 0.3725], ["C", 0.8333, 0.5, 0.3725], ["C", 0.0, 0.8333, 0.3725], ["C", 0.0, 0.3333, 0.3725], ["H", 0.1667, 0.6667, 0.3487], ["H", 0.3333, 0.0, 0.3487], ["H", 0.1667, 0.1667, 0.3487], ["H", 0.3333, 0.5, 0.3487], ["H", 0.5, 0.8333, 0.3487], ["H", 0.5, 0.3333, 0.3487], ["H", 0.6667, 0.6667, 0.3487], ["H", 0.8333, 0.0, 0.3487], ["H", 0.6667, 0.1667, 0.3487], ["H", 0.8333, 0.5, 0.3487], ["H", 0.0, 0.8333, 0.3487], ["H", 0.0, 0.3333, 0.3487], ["Si", 1.0, 0.5, 0.9998], ["Si", 0.1674, 0.8305, 0.9992], ["Si", 0.0047, 0.9957, 0.0013], ["Si", 0.1678, 0.3279, 0.9996], ["Si", 0.3305, 0.6601, 0.9971], ["Si", 0.3351, 0.1628, 0.9997], ["Si", 0.4963, 0.4928, 0.0014], ["Si", 0.668, 0.8242, 0.9991], ["Si", 0.5045, 0.9954, 0.9978], ["Si", 0.6696, 0.3299, 0.9999], ["Si", 0.8357, 0.6637, 0.0005], ["Si", 0.8338, 0.1591, 0.002], ["C", 0.168, 0.6642, 0.0133], ["C", 0.3371, 0.9965, 0.0122], ["C", 0.1693, 0.1645, 0.0142], ["C", 0.3309, 0.4961, 0.0136], ["C", 0.5001, 0.8273, 0.012], ["C", 0.5017, 0.3288, 0.0139], ["C", 0.6657, 0.6601, 0.0141], ["C", 0.8341, 0.9929, 0.0143], ["C", 0.6672, 0.1617, 0.0138], ["C", 0.834, 0.4962, 0.0142], ["C", 0.0024, 0.8301, 0.0147], ["C", 0.0011, 0.331, 0.0127], ["Si", 0.1671, 0.6665, 0.0557], ["Si", 0.3343, 0.9992, 0.0554], ["Si", 0.1674, 0.1667, 0.0563], ["Si", 0.3326, 0.4997, 0.056], ["Si", 0.4996, 0.8322, 0.0552], ["Si", 0.5004, 0.3326, 0.0562], ["Si", 0.6664, 0.6658, 0.0562], ["Si", 0.833, 0.9982, 0.0564], ["Si", 0.6661, 0.1655, 0.0562], ["Si", 0.8335, 0.4994, 0.0562], ["Si", 0.0006, 0.8328, 0.0564], ["Si", 0.0005, 0.3335, 0.056], ["C", 0.1667, 0.5, 0.0701], ["C", 0.3333, 0.8333, 0.0701], ["C", 0.1667, 1.0, 0.0701], ["C", 0.3333, 0.3333, 0.0701], ["C", 0.5, 0.6667, 0.0701], ["C", 0.5, 0.1667, 0.0701], ["C", 0.6667, 0.5, 0.0701], ["C", 0.8333, 0.8333, 0.0701], ["C", 0.6667, 1.0, 0.0701], ["C", 0.8333, 0.3333, 0.0701], ["C", 0.0, 0.6667, 0.0701], ["C", 0.0, 0.1667, 0.0701], ["Si", 0.1667, 0.5, 0.1123], ["Si", 0.3333, 0.8333, 0.1123], ["Si", 0.1667, 1.0, 0.1123], ["Si", 0.3333, 0.3333, 0.1123], ["Si", 0.5, 0.6667, 0.1123], ["Si", 0.5, 0.1667, 0.1123], ["Si", 0.6667, 0.5, 0.1123], ["Si", 0.8333, 0.8333, 0.1123], ["Si", 0.6667, 1.0, 0.1123], ["Si", 0.8333, 0.3333, 0.1123], ["Si", 0.0, 0.6667, 0.1123], ["Si", 0.0, 0.1667, 0.1123], ["C", 0.1667, 0.6667, 0.1264], ["C", 0.3333, 0.0, 0.1264], ["C", 0.1667, 0.1667, 0.1264], ["C", 0.3333, 0.5, 0.1264], ["C", 0.5, 0.8333, 0.1264], ["C", 0.5, 0.3333, 0.1264], ["C", 0.6667, 0.6667, 0.1264], ["C", 0.8333, 0.0, 0.1264], ["C", 0.6667, 0.1667, 0.1264], ["C", 0.8333, 0.5, 0.1264], ["C", 0.0, 0.8333, 0.1264], ["C", 0.0, 0.3333, 0.1264], ["Si", 0.1667, 0.6667, 0.1685], ["Si", 0.3333, 0.0, 0.1685], ["Si", 0.1667, 0.1667, 0.1685], ["Si", 0.3333, 0.5, 0.1685], ["Si", 0.5, 0.8333, 0.1685], ["Si", 0.5, 0.3333, 0.1685], ["Si", 0.6667, 0.6667, 0.1685], ["Si", 0.8333, 0.0, 0.1685], ["Si", 0.6667, 0.1667, 0.1685], ["Si", 0.8333, 0.5, 0.1685], ["Si", 0.0, 0.8333, 0.1685], ["Si", 0.0, 0.3333, 0.1685], ["C", 1.0, 0.5, 0.1824], ["C", 0.1667, 0.8333, 0.1824], ["C", 0.0, 0.0, 0.1824], ["C", 0.1667, 0.3333, 0.1824], ["C", 0.3333, 0.6667, 0.1824], ["C", 0.3333, 0.1667, 0.1824], ["C", 0.5, 0.5, 0.1824], ["C", 0.6667, 0.8333, 0.1824], ["C", 0.5, 1.0, 0.1824], ["C", 0.6667, 0.3333, 0.1824], ["C", 0.8333, 0.6667, 0.1824], ["C", 0.8333, 0.1667, 0.1824], ["Si", 1.0, 0.5, 0.2246], ["Si", 0.1667, 0.8333, 0.2246], ["Si", 0.0, 0.0, 0.2246], ["Si", 0.1667, 0.3333, 0.2246], ["Si", 0.3333, 0.6667, 0.2246], ["Si", 0.3333, 0.1667, 0.2246], ["Si", 0.5, 0.5, 0.2246], ["Si", 0.6667, 0.8333, 0.2246], ["Si", 0.5, 1.0, 0.2246], ["Si", 0.6667, 0.3333, 0.2246], ["Si", 0.8333, 0.6667, 0.2246], ["Si", 0.8333, 0.1667, 0.2246], ["C", 0.1667, 0.6667, 0.2387], ["C", 0.3333, 0.0, 0.2387], ["C", 0.1667, 0.1667, 0.2387], ["C", 0.3333, 0.5, 0.2387], ["C", 0.5, 0.8333, 0.2387], ["C", 0.5, 0.3333, 0.2387], ["C", 0.6667, 0.6667, 0.2387], ["C", 0.8333, 0.0, 0.2387], ["C", 0.6667, 0.1667, 0.2387], ["C", 0.8333, 0.5, 0.2387], ["C", 0.0, 0.8333, 0.2387], ["C", 0.0, 0.3333, 0.2387], ["H", 0.1667, 0.6667, 0.2626], ["H", 0.3333, 0.0, 0.2626], ["H", 0.1667, 0.1667, 0.2626], ["H", 0.3333, 0.5, 0.2626], ["H", 0.5, 0.8333, 0.2626], ["H", 0.5, 0.3333, 0.2626], ["H", 0.6667, 0.6667, 0.2626], ["H", 0.8333, 0.0, 0.2626], ["H", 0.6667, 0.1667, 0.2626], ["H", 0.8333, 0.5, 0.2626], ["H", 0.0, 0.8333, 0.2626], ["H", 0.0, 0.3333, 0.2626], ["O", 0.8161, 0.1531, 0.6484], ["O", 0.8326, 0.1173, 0.7626], ["O", 0.3925, 0.8516, 0.6933], ["Hf", 0.4598, 0.6743, 0.6742], ["N", 0.5792, 0.1602, 0.8975], ["N", 0.5367, 0.9695, 0.8213], ["Hf", 0.3173, 0.9755, 0.678], ["Hf", 0.6601, 0.5998, 0.9375], ["N", 0.5382, 0.6036, 0.7494], ["Hf", 0.8585, 0.5584, 0.6774], ["O", 0.9833, 0.7113, 0.7046], ["N", 0.84, 0.6597, 0.9628], ["Hf", 0.416, 0.5927, 0.8755], ["Hf", 0.8174, 0.3046, 0.7522], ["N", 0.3217, 0.6501, 0.9581], ["O", 0.3377, 0.9531, 0.8629], ["O", 0.7338, 0.5819, 0.8141], ["Hf", 0.3306, 0.3016, 0.9332], ["Hf", 0.3286, 0.4665, 0.7443], ["Hf", 0.7653, 0.0674, 0.81], ["N", 0.3221, 0.1744, 0.6523], ["O", 0.2875, 0.1786, 0.8938], ["O", 0.8181, 0.7321, 0.7555], ["Ga", 0.2026, 0.4679, 0.8193], ["O", 0.4621, 0.6239, 0.8282], ["Hf", 0.8319, 0.4332, 0.8174], ["O", 0.6918, 0.9977, 0.9133], ["N", 0.6759, 0.813, 0.9598], ["O", 0.6539, 0.8405, 0.6464], ["O", 0.0045, 0.511, 0.9623], ["O", 0.0149, 0.9948, 0.7664], ["Hf", 0.469, 0.7742, 0.7988], ["O", 0.1778, 0.7456, 0.7454], ["Hf", 0.0728, 0.4082, 0.6886], ["O", 0.1059, 0.6062, 0.9076], ["O", 0.5315, 0.3966, 0.9165], ["O", 0.0383, 0.7927, 0.787], ["O", 0.864, 0.3764, 0.6975], ["N", 0.6939, 0.8521, 0.7931], ["O", 0.9055, 0.9422, 0.7154], ["O", 0.221, 0.5564, 0.8563], ["O", 0.5067, 0.0324, 0.6483], ["O", 0.2792, 0.4412, 0.9073], ["O", 0.6761, 0.3199, 0.9633], ["Hf", 0.1071, 0.001, 0.8755], ["Hf", 0.0071, 0.6931, 0.9347], ["Hf", 0.6789, 0.5059, 0.7508], ["O", 0.9163, 0.29, 0.9162], ["O", 0.0314, 0.3559, 0.734], ["O", 0.746, 0.2433, 0.7975], ["Hf", 0.1004, 0.6447, 0.784], ["O", 0.1554, 0.3461, 0.6476], ["Ga", 0.8881, 0.1631, 0.8862], ["N", 0.2639, 0.3363, 0.8201], ["O", 0.635, 0.799, 0.7], ["O", 0.6824, 0.5078, 0.704], ["O", 0.7274, 0.3999, 0.8577], ["N", 0.7744, 0.1071, 0.8545], ["O", 0.7556, 0.089, 0.7039], ["O", 0.9724, 0.0526, 0.9002], ["Hf", 0.5195, 0.2885, 0.8772], ["Hf", 0.5046, 0.3663, 0.6764], ["O", 0.3292, 0.6794, 0.6447], ["O", 0.8373, 0.6803, 0.6468], ["Hf", 0.6932, 0.1867, 0.9347], ["O", 0.0581, 0.2064, 0.6935], ["N", 0.2847, 0.5602, 0.7067], ["O", 0.1748, 0.0182, 0.833], ["O", 0.3315, 0.1697, 0.9634], ["Ga", 0.3324, 0.7476, 0.7274], ["O", 0.9865, 0.0128, 0.6478], ["Hf", 0.678, 0.8122, 0.7451], ["O", 0.5268, 0.9971, 0.9601], ["Hf", 0.3636, 0.0091, 0.819], ["O", 0.2617, 0.7771, 0.8145], ["N", 0.4866, 0.518, 0.6517], ["O", 0.1733, 0.8512, 0.6475], ["Hf", 0.8012, 0.6234, 0.862], ["N", 0.8737, 0.5047, 0.7705], ["O", 0.0951, 0.8351, 0.8963], ["Hf", 0.1628, 0.1413, 0.7993], ["O", 0.4848, 0.3707, 0.7748], ["O", 0.5709, 0.6825, 0.9093], ["O", 0.8301, 0.1418, 0.9648], ["O", 0.9583, 0.0595, 0.8151], ["O", 0.1724, 0.3274, 0.9617], ["Hf", 0.8524, 0.9927, 0.9412], ["O", 0.0056, 0.5078, 0.6507], ["Hf", 0.6785, 0.1913, 0.6782], ["Hf", 0.0405, 0.842, 0.7395], ["O", 0.0098, 0.0005, 0.9646], ["O", 0.4826, 0.4798, 0.9645], ["O", 0.2731, 0.5752, 0.7798], ["O", 0.1978, 0.253, 0.758], ["O", 0.9844, 0.6253, 0.8469], ["Hf", 0.5597, 0.9927, 0.8714], ["O", 0.4894, 0.1653, 0.696], ["O", 0.1566, 0.8253, 0.9628], ["O", 0.0275, 0.4504, 0.8096], ["O", 0.2269, 0.0055, 0.7173], ["N", 0.6252, 0.28, 0.743], ["Hf", 0.1442, 0.4776, 0.9347], ["O", 0.4868, 0.8329, 0.7541], ["O", 0.8956, 0.8322, 0.8496], ["N", 0.4151, 0.7816, 0.8889], ["O", 0.553, 0.502, 0.863], ["O", 0.3104, 0.075, 0.7801], ["N", 0.6732, 0.3556, 0.6516], ["Ga", 0.155, 0.1782, 0.6626], ["Hf", 0.4083, 0.1914, 0.7416], ["Hf", 0.1949, 0.7277, 0.8689], ["O", 0.3856, 0.3381, 0.715], ["Hf", 0.8074, 0.9702, 0.6785], ["O", 0.8173, 0.6305, 0.9062], ["Hf", 0.9977, 0.1415, 0.738], ["Hf", 0.8758, 0.8337, 0.8028], ["O", 0.4637, 0.2375, 0.8327], ["Hf", 0.4964, 0.8035, 0.9338], ["Hf", 0.4861, 0.4366, 0.8177]]}, "structure_after_r2scan": {"lattice_angstrom": [[9.228, 5.328, 0.0], [-9.228, 5.328, 0.0], [0.0, 0.0, 44.833]], "sites_fractional": [["Si", 0.0026, 0.5053, 0.6125], ["Si", 0.1664, 0.838, 0.6112], ["Si", 0.9956, 0.0019, 0.6103], ["Si", 0.1644, 0.3414, 0.6101], ["Si", 0.3307, 0.6714, 0.6095], ["Si", 0.3327, 0.1704, 0.6127], ["Si", 0.4967, 0.5053, 0.6133], ["Si", 0.6624, 0.8354, 0.61], ["Si", 0.5006, 0.0077, 0.6121], ["Si", 0.6695, 0.3394, 0.6141], ["Si", 0.8328, 0.6721, 0.6109], ["Si", 0.8287, 0.1665, 0.6128], ["C", 0.1643, 0.6704, 0.5969], ["C", 0.3334, 0.0049, 0.5976], ["C", 0.1651, 0.171, 0.5981], ["C", 0.3322, 0.504, 0.5968], ["C", 0.4986, 0.8392, 0.597], ["C", 0.5005, 0.338, 0.5993], ["C", 0.6642, 0.6691, 0.5975], ["C", 0.8303, 0.0022, 0.5973], ["C", 0.6673, 0.1722, 0.5982], ["C", 0.8347, 0.5043, 0.5983], ["C", 0.9997, 0.8381, 0.5972], ["C", 0.9955, 0.3352, 0.5981], ["Si", 0.1657, 0.667, 0.555], ["Si", 0.3337, 0.0011, 0.5554], ["Si", 0.1667, 0.1672, 0.5553], ["Si", 0.3335, 0.5004, 0.555], ["Si", 0.4998, 0.8347, 0.555], ["Si", 0.5004, 0.3341, 0.5562], ["Si", 0.6657, 0.6664, 0.5553], ["Si", 0.8326, 0.0004, 0.555], ["Si", 0.6669, 0.168, 0.5558], ["Si", 0.8335, 0.5002, 0.5558], ["Si", 0.0, 0.8341, 0.5551], ["Si", 0.9985, 0.3335, 0.5555], ["C", 0.1667, 0.5, 0.5412], ["C", 0.3333, 0.8333, 0.5412], ["C", 0.1667, 1.0, 0.5412], ["C", 0.3333, 0.3333, 0.5412], ["C", 0.5, 0.6667, 0.5412], ["C", 0.5, 0.1667, 0.5412], ["C", 0.6667, 0.5, 0.5412], ["C", 0.8333, 0.8333, 0.5412], ["C", 0.6667, 1.0, 0.5412], ["C", 0.8333, 0.3333, 0.5412], ["C", 0.0, 0.6667, 0.5412], ["C", 0.0, 0.1667, 0.5412], ["Si", 0.1667, 0.5, 0.4989], ["Si", 0.3333, 0.8333, 0.4989], ["Si", 0.1667, 1.0, 0.4989], ["Si", 0.3333, 0.3333, 0.4989], ["Si", 0.5, 0.6667, 0.4989], ["Si", 0.5, 0.1667, 0.4989], ["Si", 0.6667, 0.5, 0.4989], ["Si", 0.8333, 0.8333, 0.4989], ["Si", 0.6667, 1.0, 0.4989], ["Si", 0.8333, 0.3333, 0.4989], ["Si", 0.0, 0.6667, 0.4989], ["Si", 0.0, 0.1667, 0.4989], ["C", 0.1667, 0.6667, 0.4849], ["C", 0.3333, 0.0, 0.4849], ["C", 0.1667, 0.1667, 0.4849], ["C", 0.3333, 0.5, 0.4849], ["C", 0.5, 0.8333, 0.4849], ["C", 0.5, 0.3333, 0.4849], ["C", 0.6667, 0.6667, 0.4849], ["C", 0.8333, 0.0, 0.4849], ["C", 0.6667, 0.1667, 0.4849], ["C", 0.8333, 0.5, 0.4849], ["C", 0.0, 0.8333, 0.4849], ["C", 0.0, 0.3333, 0.4849], ["Si", 0.1667, 0.6667, 0.4428], ["Si", 0.3333, 0.0, 0.4428], ["Si", 0.1667, 0.1667, 0.4428], ["Si", 0.3333, 0.5, 0.4428], ["Si", 0.5, 0.8333, 0.4428], ["Si", 0.5, 0.3333, 0.4428], ["Si", 0.6667, 0.6667, 0.4428], ["Si", 0.8333, 0.0, 0.4428], ["Si", 0.6667, 0.1667, 0.4428], ["Si", 0.8333, 0.5, 0.4428], ["Si", 0.0, 0.8333, 0.4428], ["Si", 0.0, 0.3333, 0.4428], ["C", 1.0, 0.5, 0.4289], ["C", 0.1667, 0.8333, 0.4289], ["C", 0.0, 0.0, 0.4289], ["C", 0.1667, 0.3333, 0.4289], ["C", 0.3333, 0.6667, 0.4289], ["C", 0.3333, 0.1667, 0.4289], ["C", 0.5, 0.5, 0.4289], ["C", 0.6667, 0.8333, 0.4289], ["C", 0.5, 1.0, 0.4289], ["C", 0.6667, 0.3333, 0.4289], ["C", 0.8333, 0.6667, 0.4289], ["C", 0.8333, 0.1667, 0.4289], ["Si", 1.0, 0.5, 0.3866], ["Si", 0.1667, 0.8333, 0.3866], ["Si", 0.0, 0.0, 0.3866], ["Si", 0.1667, 0.3333, 0.3866], ["Si", 0.3333, 0.6667, 0.3866], ["Si", 0.3333, 0.1667, 0.3866], ["Si", 0.5, 0.5, 0.3866], ["Si", 0.6667, 0.8333, 0.3866], ["Si", 0.5, 1.0, 0.3866], ["Si", 0.6667, 0.3333, 0.3866], ["Si", 0.8333, 0.6667, 0.3866], ["Si", 0.8333, 0.1667, 0.3866], ["C", 0.1667, 0.6667, 0.3725], ["C", 0.3333, 0.0, 0.3725], ["C", 0.1667, 0.1667, 0.3725], ["C", 0.3333, 0.5, 0.3725], ["C", 0.5, 0.8333, 0.3725], ["C", 0.5, 0.3333, 0.3725], ["C", 0.6667, 0.6667, 0.3725], ["C", 0.8333, 0.0, 0.3725], ["C", 0.6667, 0.1667, 0.3725], ["C", 0.8333, 0.5, 0.3725], ["C", 0.0, 0.8333, 0.3725], ["C", 0.0, 0.3333, 0.3725], ["H", 0.1667, 0.6667, 0.3487], ["H", 0.3333, 0.0, 0.3487], ["H", 0.1667, 0.1667, 0.3487], ["H", 0.3333, 0.5, 0.3487], ["H", 0.5, 0.8333, 0.3487], ["H", 0.5, 0.3333, 0.3487], ["H", 0.6667, 0.6667, 0.3487], ["H", 0.8333, 0.0, 0.3487], ["H", 0.6667, 0.1667, 0.3487], ["H", 0.8333, 0.5, 0.3487], ["H", 0.0, 0.8333, 0.3487], ["H", 0.0, 0.3333, 0.3487], ["Si", 0.0002, 0.4998, 0.9996], ["Si", 0.1666, 0.8302, 0.999], ["Si", 0.004, 0.9963, 0.0013], ["Si", 0.1682, 0.3278, 0.9995], ["Si", 0.3309, 0.6601, 0.997], ["Si", 0.3345, 0.1627, 0.9996], ["Si", 0.4968, 0.4923, 0.0011], ["Si", 0.6685, 0.8245, 0.9987], ["Si", 0.504, 0.9954, 0.9978], ["Si", 0.6693, 0.3296, 0.9998], ["Si", 0.8363, 0.6637, 0.0001], ["Si", 0.8335, 0.1592, 0.0018], ["C", 0.1679, 0.6642, 0.0133], ["C", 0.3365, 0.9963, 0.0121], ["C", 0.169, 0.1642, 0.0142], ["C", 0.3317, 0.4959, 0.0136], ["C", 0.5005, 0.8278, 0.0119], ["C", 0.5015, 0.3284, 0.0139], ["C", 0.666, 0.66, 0.0139], ["C", 0.8341, 0.9935, 0.0144], ["C", 0.667, 0.1618, 0.0138], ["C", 0.8342, 0.496, 0.0141], ["C", 0.0023, 0.8307, 0.0146], ["C", 0.0012, 0.3308, 0.0126], ["Si", 0.1671, 0.6664, 0.0556], ["Si", 0.3341, 0.9992, 0.0553], ["Si", 0.1673, 0.1666, 0.0562], ["Si", 0.3327, 0.4996, 0.0558], ["Si", 0.4997, 0.8321, 0.0551], ["Si", 0.5004, 0.3324, 0.056], ["Si", 0.6665, 0.6657, 0.056], ["Si", 0.8328, 0.9981, 0.0563], ["Si", 0.666, 0.1654, 0.056], ["Si", 0.8335, 0.4994, 0.0561], ["Si", 0.0004, 0.8327, 0.0562], ["Si", 0.0005, 0.3334, 0.0558], ["C", 0.1667, 0.5, 0.0701], ["C", 0.3333, 0.8333, 0.0701], ["C", 0.1667, 1.0, 0.0701], ["C", 0.3333, 0.3333, 0.0701], ["C", 0.5, 0.6667, 0.0701], ["C", 0.5, 0.1667, 0.0701], ["C", 0.6667, 0.5, 0.0701], ["C", 0.8333, 0.8333, 0.0701], ["C", 0.6667, 1.0, 0.0701], ["C", 0.8333, 0.3333, 0.0701], ["C", 0.0, 0.6667, 0.0701], ["C", 0.0, 0.1667, 0.0701], ["Si", 0.1667, 0.5, 0.1123], ["Si", 0.3333, 0.8333, 0.1123], ["Si", 0.1667, 1.0, 0.1123], ["Si", 0.3333, 0.3333, 0.1123], ["Si", 0.5, 0.6667, 0.1123], ["Si", 0.5, 0.1667, 0.1123], ["Si", 0.6667, 0.5, 0.1123], ["Si", 0.8333, 0.8333, 0.1123], ["Si", 0.6667, 1.0, 0.1123], ["Si", 0.8333, 0.3333, 0.1123], ["Si", 0.0, 0.6667, 0.1123], ["Si", 0.0, 0.1667, 0.1123], ["C", 0.1667, 0.6667, 0.1264], ["C", 0.3333, 0.0, 0.1264], ["C", 0.1667, 0.1667, 0.1264], ["C", 0.3333, 0.5, 0.1264], ["C", 0.5, 0.8333, 0.1264], ["C", 0.5, 0.3333, 0.1264], ["C", 0.6667, 0.6667, 0.1264], ["C", 0.8333, 0.0, 0.1264], ["C", 0.6667, 0.1667, 0.1264], ["C", 0.8333, 0.5, 0.1264], ["C", 0.0, 0.8333, 0.1264], ["C", 0.0, 0.3333, 0.1264], ["Si", 0.1667, 0.6667, 0.1685], ["Si", 0.3333, 0.0, 0.1685], ["Si", 0.1667, 0.1667, 0.1685], ["Si", 0.3333, 0.5, 0.1685], ["Si", 0.5, 0.8333, 0.1685], ["Si", 0.5, 0.3333, 0.1685], ["Si", 0.6667, 0.6667, 0.1685], ["Si", 0.8333, 0.0, 0.1685], ["Si", 0.6667, 0.1667, 0.1685], ["Si", 0.8333, 0.5, 0.1685], ["Si", 0.0, 0.8333, 0.1685], ["Si", 0.0, 0.3333, 0.1685], ["C", 1.0, 0.5, 0.1824], ["C", 0.1667, 0.8333, 0.1824], ["C", 0.0, 0.0, 0.1824], ["C", 0.1667, 0.3333, 0.1824], ["C", 0.3333, 0.6667, 0.1824], ["C", 0.3333, 0.1667, 0.1824], ["C", 0.5, 0.5, 0.1824], ["C", 0.6667, 0.8333, 0.1824], ["C", 0.5, 1.0, 0.1824], ["C", 0.6667, 0.3333, 0.1824], ["C", 0.8333, 0.6667, 0.1824], ["C", 0.8333, 0.1667, 0.1824], ["Si", 1.0, 0.5, 0.2246], ["Si", 0.1667, 0.8333, 0.2246], ["Si", 0.0, 0.0, 0.2246], ["Si", 0.1667, 0.3333, 0.2246], ["Si", 0.3333, 0.6667, 0.2246], ["Si", 0.3333, 0.1667, 0.2246], ["Si", 0.5, 0.5, 0.2246], ["Si", 0.6667, 0.8333, 0.2246], ["Si", 0.5, 1.0, 0.2246], ["Si", 0.6667, 0.3333, 0.2246], ["Si", 0.8333, 0.6667, 0.2246], ["Si", 0.8333, 0.1667, 0.2246], ["C", 0.1667, 0.6667, 0.2387], ["C", 0.3333, 0.0, 0.2387], ["C", 0.1667, 0.1667, 0.2387], ["C", 0.3333, 0.5, 0.2387], ["C", 0.5, 0.8333, 0.2387], ["C", 0.5, 0.3333, 0.2387], ["C", 0.6667, 0.6667, 0.2387], ["C", 0.8333, 0.0, 0.2387], ["C", 0.6667, 0.1667, 0.2387], ["C", 0.8333, 0.5, 0.2387], ["C", 0.0, 0.8333, 0.2387], ["C", 0.0, 0.3333, 0.2387], ["H", 0.1667, 0.6667, 0.2626], ["H", 0.3333, 0.0, 0.2626], ["H", 0.1667, 0.1667, 0.2626], ["H", 0.3333, 0.5, 0.2626], ["H", 0.5, 0.8333, 0.2626], ["H", 0.5, 0.3333, 0.2626], ["H", 0.6667, 0.6667, 0.2626], ["H", 0.8333, 0.0, 0.2626], ["H", 0.6667, 0.1667, 0.2626], ["H", 0.8333, 0.5, 0.2626], ["H", 0.0, 0.8333, 0.2626], ["H", 0.0, 0.3333, 0.2626], ["O", 0.8162, 0.1488, 0.65], ["O", 0.8567, 0.1255, 0.765], ["O", 0.4026, 0.8507, 0.6942], ["Hf", 0.4704, 0.6757, 0.674], ["N", 0.5823, 0.1614, 0.8968], ["N", 0.5434, 0.9675, 0.8218], ["Hf", 0.3232, 0.9699, 0.677], ["Hf", 0.6612, 0.597, 0.9369], ["N", 0.5246, 0.5712, 0.7622], ["Hf", 0.8709, 0.5593, 0.6762], ["O", 0.9973, 0.7061, 0.7041], ["N", 0.8419, 0.6608, 0.9624], ["Hf", 0.4201, 0.589, 0.8751], ["Hf", 0.8406, 0.3045, 0.7525], ["N", 0.3233, 0.65, 0.9582], ["O", 0.3456, 0.9532, 0.8629], ["O", 0.7424, 0.5873, 0.8143], ["Hf", 0.331, 0.2992, 0.9326], ["Hf", 0.3153, 0.4524, 0.7464], ["Hf", 0.7717, 0.0656, 0.8096], ["N", 0.3263, 0.1714, 0.6522], ["O", 0.2864, 0.1764, 0.8931], ["O", 0.8168, 0.7218, 0.7524], ["Ga", 0.2016, 0.4592, 0.8188], ["O", 0.4675, 0.6246, 0.8285], ["Hf", 0.8296, 0.4235, 0.8173], ["O", 0.6882, 0.9962, 0.9133], ["N", 0.6769, 0.8141, 0.9596], ["O", 0.6544, 0.835, 0.6471], ["O", 0.0064, 0.5104, 0.9622], ["O", 0.0131, 0.9865, 0.7656], ["Hf", 0.4683, 0.7705, 0.8002], ["O", 0.1817, 0.7402, 0.7465], ["Hf", 0.0921, 0.413, 0.6876], ["O", 0.1092, 0.6048, 0.9072], ["O", 0.5309, 0.3941, 0.9158], ["O", 0.0383, 0.7887, 0.7864], ["O", 0.8876, 0.3831, 0.6975], ["N", 0.6983, 0.849, 0.7932], ["O", 0.942, 0.9473, 0.7104], ["O", 0.223, 0.5477, 0.856], ["O", 0.5047, 0.0251, 0.6487], ["O", 0.2812, 0.4405, 0.9074], ["O", 0.6755, 0.3197, 0.9632], ["Hf", 0.104, 0.9947, 0.8746], ["Hf", 0.0088, 0.6912, 0.9344], ["Hf", 0.6917, 0.4932, 0.7493], ["O", 0.9213, 0.2871, 0.9167], ["O", 0.0528, 0.359, 0.7346], ["O", 0.7442, 0.2365, 0.7967], ["Hf", 0.1026, 0.6428, 0.7854], ["O", 0.1572, 0.3422, 0.6472], ["Ga", 0.8979, 0.1696, 0.8854], ["N", 0.2762, 0.3387, 0.8143], ["O", 0.6443, 0.7885, 0.7027], ["O", 0.6947, 0.5089, 0.7028], ["O", 0.7283, 0.3961, 0.8573], ["N", 0.7816, 0.1101, 0.8542], ["O", 0.791, 0.0938, 0.706], ["O", 0.9735, 0.0504, 0.8998], ["Hf", 0.5154, 0.2853, 0.8761], ["Hf", 0.5111, 0.3631, 0.6766], ["O", 0.3306, 0.6719, 0.6456], ["O", 0.8393, 0.6799, 0.6471], ["Hf", 0.6913, 0.1857, 0.9346], ["O", 0.1, 0.2275, 0.6954], ["N", 0.3006, 0.5604, 0.7078], ["O", 0.1802, 0.0149, 0.8327], ["O", 0.3314, 0.1696, 0.9633], ["Ga", 0.3331, 0.7415, 0.7273], ["O", 0.9895, 0.0131, 0.6478], ["Hf", 0.6572, 0.7743, 0.7488], ["O", 0.5259, 0.9963, 0.9602], ["Hf", 0.3741, 0.0146, 0.8191], ["O", 0.2643, 0.7737, 0.8161], ["N", 0.4904, 0.5146, 0.6522], ["O", 0.1733, 0.8458, 0.6474], ["Hf", 0.8052, 0.6183, 0.8617], ["N", 0.8765, 0.5, 0.7707], ["O", 0.098, 0.8333, 0.8957], ["Hf", 0.1671, 0.1321, 0.7976], ["O", 0.5275, 0.3418, 0.7761], ["O", 0.5743, 0.6823, 0.909], ["O", 0.8271, 0.1398, 0.9649], ["O", 0.9664, 0.0553, 0.8157], ["O", 0.1731, 0.3276, 0.9619], ["Hf", 0.8519, 0.9947, 0.9404], ["O", 0.0126, 0.5087, 0.6498], ["Hf", 0.6939, 0.1995, 0.6842], ["Hf", 0.0485, 0.84, 0.7382], ["O", 0.0058, 0.0017, 0.9647], ["O", 0.4856, 0.4788, 0.9642], ["O", 0.2688, 0.5727, 0.7806], ["O", 0.2042, 0.2391, 0.7559], ["O", 0.9879, 0.6201, 0.8461], ["Hf", 0.5649, 0.9923, 0.8716], ["O", 0.4884, 0.1593, 0.6952], ["O", 0.1558, 0.8243, 0.9626], ["O", 0.0241, 0.4386, 0.8096], ["O", 0.2394, 0.9996, 0.7177], ["N", 0.6537, 0.2679, 0.7355], ["Hf", 0.1456, 0.4767, 0.9344], ["O", 0.4843, 0.8187, 0.7548], ["O", 0.9006, 0.8296, 0.8501], ["N", 0.4151, 0.777, 0.8887], ["O", 0.5529, 0.4963, 0.8612], ["O", 0.3153, 0.0646, 0.7791], ["N", 0.6796, 0.3486, 0.6532], ["Ga", 0.1606, 0.175, 0.6623], ["Hf", 0.4273, 0.1831, 0.7406], ["Hf", 0.2013, 0.726, 0.868], ["O", 0.4161, 0.3461, 0.7185], ["Hf", 0.8123, 0.9584, 0.679], ["O", 0.8181, 0.6239, 0.906], ["Hf", 0.0011, 0.1305, 0.7361], ["Hf", 0.8802, 0.8296, 0.8032], ["O", 0.4654, 0.2341, 0.8319], ["Hf", 0.4967, 0.8024, 0.9337], ["Hf", 0.5002, 0.4453, 0.813]]}, "definitions": "The barrier for holes is the channel's valence edge less the insulator's, and that for electrons is the insulator's conduction edge less the channel's. By our own rule, the glass's valence edge passes over one filled level for every 20 anions, which in oxides usually puts it 0.2 to 0.7 eV under the highest, and with nitrogen can put it further. Its conduction edge passes over up to as many empty levels that are spread over fewer than ten atoms.", "run_times": ["r²SCAN and HSE06 on the channel's crystal (8 atoms): 8 s on 16 vCPUs (Intel Xeon).", "melt, quench and vibrations of the glass with PET-MAD, 6 runs (108 atoms): 1,229 to 2,431 s each on 4 vCPUs (AMD EPYC, Intel Xeon).", "r²SCAN relaxation of the glass in the DFT code, 6 runs (108 atoms): 190 to 1,023 s each on 16 vCPUs (AMD EPYC, Intel Xeon).", "levels of the glass in the DFT code, once with HSE06 and twice with dielectric-dependent PBE0, 6 runs (108 atoms): 527 to 1,532 s each on 16 vCPUs (AMD EPYC, Intel Xeon).", "melt and quench of the insulator on the channel with PET-MAD, 10 runs (287 atoms): 1,191 to 4,056 s each on 16 vCPUs (AMD EPYC).", "r²SCAN relaxation of the stack in the DFT code, 10 runs (383 atoms): 319 to 854 s each on 16 vCPUs (AMD EPYC, Intel Xeon)."]}